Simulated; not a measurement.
{"formula": "C7H6ClNO3S", "space_group": "P2_1/c", "property": "refractive index and optical absorption", "method": {"name": "r²SCAN+rVV10 by independent particles, moved to HSE06's gap, without excitons, local fields, phonons or spin–orbit coupling", "program": "dft", "known_error": "In our tests on three crystals of molecules or rare-gas atoms the refractive index was 6 to 9% too high, partly because their relaxed cells are denser than the measured ones."}, "notes": ["Local fields, which are strong in a molecule or a molecular ion, would lower the index most along its bonds, and can halve the birefringence, though they hardly changed a carbonate's.", "The onsets rest on HSE06's gap, which is too narrow in such crystals, and leave out excitons, which lower a real edge and so take back much of that error, or reverse it. In our two tests, that gap lay 0.3 and 0.4 eV above the measured edge of absorption."], "caution": "The crystal's structure or ground state is in some doubt; see the notes after the results.", "structure": {"cell": {"a": 12.009, "b": 5.458, "c": 14.33, "beta": 116.82}, "sites": [["C", "4e", 0.0503, 0.1176, 0.3738], ["C", "4e", 0.2657, 0.2608, 0.2817], ["C", "4e", 0.2696, 0.1583, 0.3717], ["C", "4e", 0.3273, 0.3514, 0.731], ["C", "4e", 0.3399, 0.5545, 0.9114], ["C", "4e", 0.3959, 0.5646, 0.771], ["C", "4e", 0.4033, 0.6662, 0.8622], ["H", "4e", 0.0156, 0.1165, 0.2891], ["H", "4e", 0.0766, 0.5641, 0.9079], ["H", "4e", 0.2136, 0.0712, 0.7516], ["H", "4e", 0.3206, 0.2282, 0.1595], ["H", "4e", 0.4422, 0.6518, 0.7302], ["H", "4e", 0.4561, 0.6687, 0.3958], ["O", "4e", 0.1427, 0.555, 0.368], ["O", "4e", 0.2894, 0.5706, 0.0478], ["O", "4e", 0.4158, 0.6543, 0.542], ["N", "4e", 0.3488, 0.6655, 0.0063], ["S", "4e", 0.1853, 0.1758, 0.9299], ["Cl", "4e", 0.0679, 0.7401, 0.098]], "relaxed_in": "r²SCAN+rVV10", "starting_structure": "a measured one from the Crystallography Open Database"}, "values": {"refractive_index_at_long_wavelengths": 1.84, "electronic_permittivity": 3.37, "refractive_index_at_589_nm": 1.91, "refractive_index_at_589_nm_by_polarisation": {"at 53° from a": 1.75, "along b": 1.92, "at 26° from c": 2.04}, "birefringence_at_long_wavelengths": 0.256, "birefringence_at_589_nm": 0.287, "abbe_number": 13, "onset_of_direct_absorption_at_1_per_μm_eV": 2.98, "onset_above_band_gap_eV": 0.05, "onset_of_direct_absorption_at_10_per_μm_eV": 3.31, "direct_absorption_at_589_nm_per_μm": 0, "efficiency_of_an_ideal_solar_cell_0.5_μm_thick_by_direct_absorption_percent": 4.4}, "ground_state": {"method": "r²SCAN+rVV10", "program": "dft", "energy_above_hull_meV_per_atom": 473, "magnetic_order": "none"}, "notes_on_the_results": {"notes": ["Every transition is moved up by 1.00 eV, which makes the least direct gap 2.93 eV, as in HSE06. That is also its band gap.", "The transition across r²SCAN+rVV10's least direct gap, at Γ, is forbidden or nearly so: its Kane energy 2|p|²/m is under 0.01 eV. The first transition at that point whose mean Kane energy is 1 eV or more lies 1.46 eV higher.", "Some polarisation reaches 1 per μm at 2.96 eV, and at 3.08 eV all of them do, a spread of 0.12 eV. The first polarisation lies along b and the last at 4° from c, 90° apart.", "Up to 10 eV, the mean ε₂, smoothed by 0.1 eV, has 7 peaks, of which the lowest in energy and the most prominent are 1.1 at 3.4 eV, 2.7 at 4.4 eV, 2.9 at 6.3 eV and 2.4 at 7.1 eV.", "Sunlight (AM1.5G) offers 2.2 mA/cm² above the band gap of 2.93 eV, of which a film 500 nm thick on a mirror, with no reflection at its front, absorbs 1.8. With only the radiative loss of a perfect absorber with that gap, a film's efficiency would be 4.4%.", "The remaining notes are on the crystal's structure and ground state.", "In our tests on crystals of molecules, so narrow a gap in r²SCAN+rVV10 was typically 25 to 40% narrower than HSE06's, which may itself be too narrow."]}, "run_times": {"this_property": ["HSE06 single point with band energies (76 atoms, 12 k-points, bands at 7 k-points): 48 s on 32 vCPUs (Intel Xeon).", "r²SCAN+rVV10 single point with independent-particle optics (76 atoms, 24 k-points, 12-point k-mesh for the optics, 335 bands, k·p interpolation between the k-points): 78 s on 16 vCPUs (Intel Xeon).", "r²SCAN+rVV10 single point with independent-particle optics (76 atoms, 24 k-points, 1 k-point for the optics, 101 empty bands): 62 s on 16 vCPUs (Intel Xeon).", "Together these used 63 vCPU-minutes."]}}